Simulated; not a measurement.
{"formula": "SrAgIn2", "space_group": "Cmcm", "property": "orbital make-up of the electronic states", "method": {"name": "r²SCAN, with Löwdin's projections of the states", "program": "our DFT code", "known_error": "In our tests on 61 crystals, our DFT code and VASP agreed within 0.05 eV on a centre and 1 point on a share nine times in ten, but another choice of orbitals often changes a share by 10 to 60% of itself, and typically moves a centre by 0.1 eV, or by 0.3 for an early metal's d and 0.7 for a metal's p."}, "notes": ["Our DFT code projects the states on free atoms' orbitals, made orthogonal by Löwdin's method, and our own script averages over energy, so counts and shares are approximate.", "A shell's centre is the mean energy of the middle 80% of its filled states, over all its element's atoms, and its marks are the means around their 10% and 90% points. Its count includes its share of the bonds, so a formally empty shell has one too.", "Energies are from the Fermi level, and states are counted down to −12 eV, or −17 for In 5s and In 5p. A shell may have gaps between its marks, so its centre is a mean and needn't be a level. Weight in a distant band can pull a mark far out, and the centre too.", "Densities of states are of both spins, and are converged to about 5%, except beside narrow peaks and in dips. Those at the Fermi level are averaged over about 0.1 eV, so beside a steep edge they take in its tail.", "The rest of the states lies in shells that aren't named, such as most elements' outer s, or in no orbital, as between the atoms. Most metals' empty p shells aren't projected on, so their neighbours' counts and shares take in part of that weight.", "The empty d shell of Sr is projected on for the shares, and not for the counts.", "The d shell of Sr is wide enough to take in part of the neighbours' states, so its weight at the Fermi level can be too high.", "These states are calculated without spin–orbit coupling, which would split In 5p."], "structure": {"cell": {"a": 4.816, "b": 11.277, "c": 7.664}, "sites": [["Sr", "4c", 0, 0.0781, 0.25], ["Ag", "4c", 0, 0.7902, 0.25], ["In", "8f", 0, 0.364, 0.0552]], "relaxed_in": "r²SCAN", "starting_structure": "a calculated one from the Alexandria database"}, "values": {"filled_shells": {"Ag 4d": {"electrons_per_atom": 9.8, "centre_eV": -5.16, "lower_mark_eV": -5.7, "upper_mark_eV": -4.5}, "In 5s": {"electrons_per_atom": 1.4, "centre_eV": -5.48, "lower_mark_eV": -7.7, "upper_mark_eV": -1.7}, "In 5p": {"electrons_per_atom": 2.5, "centre_eV": -2.32, "lower_mark_eV": -6.0, "upper_mark_eV": -0.4}}, "states_at_the_fermi_level_per_eV_per_atom": 0.32, "mean_states_per_eV_per_atom_in_ranges_from_the_fermi_level": {"−1.5 to 0 eV": 0.49, "−0.3 to 0 eV": 0.38, "0 to 0.3 eV": 0.29, "0 to 1.5 eV": 0.37}, "shares_at_the_fermi_level_percent": {"In 5p": 52, "Sr 4d": 28, "In 5s": 9, "Ag 4d": 3, "the rest": 8}, "states_at_the_fermi_level_per_eV_per_atom_of_its_element": {"Sr 4d": 0.37, "Ag 4d": 0.035, "In 5s": 0.057, "In 5p": 0.34}}, "ground_state": {"method": "r²SCAN", "program": "our DFT code", "energy_above_hull_meV_per_atom": 23, "magnetic_order": "none"}, "notes_on_the_results": {"notes": ["Within 1.5 eV of the Fermi level the density of states, per eV and atom and averaged over about 0.1 eV, is highest (0.60) at −1.10 eV. It stays above half of that from −1.63 to +0.08 eV, which reaches beyond those 1.5 eV. Within 1.5 eV of the Fermi level it is lowest (0.28) at +0.20 eV."]}, "run_times": {"this_property": ["Our DFT code, r²SCAN single point with density of states, 2 runs (8 atoms, 320 k-points, 2,025-point k-mesh for the density of states): 31 to 32 s each on 16 vCPUs (AMD EPYC).", "Of these, the runs added for the analysis of the shells (methods run: r²SCAN) used 8.5 vCPU-minutes.", "Of these, the runs added for the analysis of the Fermi level (methods run: r²SCAN) used 8.3 vCPU-minutes.", "A calculation may also rest on runs that weren't added for it."]}}